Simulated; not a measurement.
{"formula": "BaCu2SiSe3S", "space_group": "P1", "property": "refractive index and optical absorption", "method": {"name": "r²SCAN+rVV10 by independent particles, moved to HSE06's gap, without excitons, local fields, phonons or spin–orbit coupling", "program": "dft", "known_error": "In our tests on 54 crystals with direct gaps over 1.2 eV, it missed the refractive index measured below the gap by 3% on average, while Abbe numbers were about a quarter too high, and absorption near the edge was often only half the measured."}, "notes": ["The onsets share the error of HSE06's gap. In our tests on 80 compounds of Cu or Ag, HSE06 missed the measured gap by 0.35 eV on average, and was usually too narrow.", "Coordinates of k are in the reciprocal axes of the conventional cell.", "The remaining notes are on the crystal's structure and ground state.", "r²SCAN+rVV10 puts Cu's and Ag's filled d levels too high, so such a compound's gap is typically 0.6 to 1.1 eV too narrow, and can close."], "caution": "The crystal's structure or ground state is in some doubt; see the notes after the results.", "structure": {"cell": {"a": 6.351, "b": 6.191, "c": 6.464, "alpha": 78.85, "beta": 61.42, "gamma": 59.36}, "sites": [["Ba", "1a", 0, 0, 0], ["Cu", "1a", 0.4793, 0.2939, 0.5899], ["Cu", "1a", 0.3563, 0.7607, 0.3966], ["Si", "1a", -0.0136, 0.5081, 0.516], ["Se", "1a", 0.3698, 0.4806, 0.1876], ["Se", "1a", 0.5993, 0.852, 0.513], ["Se", "1a", 0.9336, 0.1719, 0.5038], ["S", "1a", 0.0267, 0.5196, 0.8213]], "relaxed_in": "r²SCAN+rVV10", "starting_structure": "a calculated one from the Open Quantum Materials Database"}, "values": {"refractive_index_at_long_wavelengths": 2.48, "electronic_permittivity": 6.17, "refractive_index_at_589_nm": 2.67, "refractive_index_at_589_nm_by_polarisation": {"nearly perpendicular to the ab plane": 2.46, "at 30° from a": 2.74, "at 60° from a": 2.79}, "birefringence_at_long_wavelengths": 0.25, "birefringence_at_589_nm": 0.327, "abbe_number": null, "onset_of_direct_absorption_at_1_per_μm_eV": 2.93, "onset_above_band_gap_eV": 0.8, "onset_of_direct_absorption_at_10_per_μm_eV": 3.19, "direct_absorption_at_589_nm_per_μm": 0, "efficiency_of_an_ideal_solar_cell_0.5_μm_thick_by_direct_absorption_percent": 7.4}, "ground_state": {"method": "r²SCAN+rVV10", "program": "dft", "energy_above_hull_meV_per_atom": 51, "magnetic_order": "none"}, "notes_on_the_results": {"notes": ["Every transition is moved up by 0.76 eV, which makes the least direct gap 2.13 eV, as in HSE06. That is also its band gap.", "The transition across r²SCAN+rVV10's least direct gap, at the zone-boundary point k = (0, 0.5, −0.5), is weak: its Kane energy 2|p|²/m is 0.07 eV, as a mean over polarisations. The first transition at that point whose mean Kane energy is 1 eV or more lies 1.44 eV higher.", "Direct absorption that is under 1 per μm, but can still matter in a thick piece, begins at the least direct gap of 2.13 eV.", "Some polarisation reaches 1 per μm at 2.80 eV, and at 2.99 eV all of them do, a spread of 0.19 eV. The first polarisation lies at 17° from b and the last at 56° from a, 73° apart.", "Up to 9 eV, the mean ε₂, smoothed, has peaks of 6.6 at 4.8 eV and 8.2 at 7.0 eV.", "The mean index rises by 0.1725 from 656 to 486 nm, for an Abbe number of 9.7, which doesn't count, since the crystal absorbs at or near those wavelengths.", "Sunlight (AM1.5G) offers 12.0 mA/cm² above the band gap of 2.13 eV, of which a film 500 nm thick on a mirror, with no reflection at its front, absorbs 4.5. With only the radiative loss of a perfect absorber with that gap, a film's efficiency would be 7.4%.", "The remaining notes are on the crystal's structure and ground state.", "The crystal's relaxation moved far from the starting structure."]}, "run_times": {"this_property": ["HSE06 single point with band energies (8 atoms, 100 k-points, bands at 4 k-points): 53 s on 16 vCPUs (AMD EPYC).", "r²SCAN+rVV10 single point with independent-particle optics, 2 runs (8 atoms, 120 k-points): 72 s (1 k-point for the optics, 18 empty bands) and 20 min (41 empty bands) on 4 vCPUs (AMD EPYC).", "Together these used 98 vCPU-minutes."]}}